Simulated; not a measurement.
{"formula": "SrLaAlS4", "space_group": "P2_1/m", "property": "dielectric response", "method": {"name": "r²SCAN perturbation theory, at 0 K", "program": "dft", "known_error": "In our tests against measurements, in r²SCAN, electronic permittivities of main-group and closed-shell compounds were typically 4% too high (65 crystals)."}, "notes": ["The indices and the reflectance, at normal incidence, hold well below the gap and above the vibrations, and the polarisability is by Clausius and Mossotti's relation. A single permittivity is a mean over directions, and the single index and the reflectance follow from the mean electronic permittivity. The principal indices are listed lowest first, and the birefringence is their spread.", "Tensors have x along a and y in the plane of a and b, and a Born tensor is that of the atom at its site's listed position, with a row for each direction of the field. An element's sites are numbered in the structure's order.", "The listed frequencies are harmonic, at Γ and transverse, with each degenerate set given once, and a negative one is imaginary. Stability away from Γ wasn't calculated.", "The remaining notes are on the crystal's structure and ground state.", "The gap in r²SCAN is typically 20 to 30% too narrow, by our tests."], "caution": "Some of these results are doubtful; see the notes after them.", "structure": {"cell": {"a": 6.668, "b": 6.667, "c": 8.18, "beta": 107.58}, "sites": [["Sr", "2e", 0.2366, 0.25, 0.434], ["La", "2e", 0.2776, 0.25, 0.9466], ["Al", "2e", 0.7327, 0.25, 0.8066], ["S", "2e", 0.9214, 0.25, 0.0832], ["S", "2e", 0.9314, 0.25, 0.6327], ["S", "4f", 0.4969, 0.0035, 0.246]], "relaxed_in": "r²SCAN", "starting_structure": "a calculated one from the Alexandria database"}, "values": {"static_permittivity": null, "electronic_permittivity": 5.01, "ionic_permittivity": null, "refractive_index": 2.24, "principal_refractive_indices": [2.189, 2.248, 2.278], "birefringence": 0.089, "reflectance_below_the_gap": 0.146, "electronic_polarisability_Å3_per_formula_unit": 23.7, "static_permittivity_tensor": null, "electronic_permittivity_tensor": [[5.18, 0, -0.04], [0, 5.06, 0], [-0.04, 0, 4.8]], "born_charges_e": [{"site": "Sr", "mean": 2.78, "tensor": [[2.45, 0, -0.06], [0, 2.43, 0], [-0.22, 0, 3.46]]}, {"site": "La", "mean": 3.78, "tensor": [[4.38, 0, -0.21], [0, 3.72, 0], [0.07, 0, 3.25]]}, {"site": "Al", "mean": 2.17, "tensor": [[2.65, 0, 0.12], [0, 2.06, 0], [-0.18, 0, 1.82]]}, {"site": "S1", "mean": -2.21, "tensor": [[-2.49, 0, -0.26], [0, -1.98, 0], [-0.29, 0, -2.17]]}, {"site": "S2", "mean": -2.18, "tensor": [[-2.66, 0, 0.2], [0, -1.54, 0], [0.37, 0, -2.35]]}, {"site": "S3", "mean": -2.17, "tensor": [[-2.16, 0.24, 0.1], [0.33, -2.34, 0.21], [0.12, 0.15, -2.0]]}], "infrared_active_frequencies_cm-1": [-58, 36, 87, 106, 145, 155, 160, 161, 169, 179, 191, 236, 248, 290, 374, 438, 464, 489], "permittivity_that_each_adds": null, "other_optical_frequencies_cm-1": [29, 75, 84, 89, 96, 100, 119, 121, 160, 160, 173, 181, 198, 203, 216, 264, 281, 371, 441, 461, 491], "highest_polar_longitudinal_frequency_cm-1": 518}, "ground_state": {"method": "r²SCAN", "program": "dft", "energy_above_hull_meV_per_atom": 28, "magnetic_order": "none"}, "notes_on_the_results": {"notes": ["The static permittivity is too unsure to count as a result. A vibration at Γ is imaginary, at 58i cm⁻¹, so in r²SCAN the crystal would distort, unless zero-point motion or heat holds it. The ions' response holds only at a minimum. Moving the atoms along the vibration at 58i cm⁻¹ would lower the space group to P2_1. From the electrons and the real vibrations alone, the static permittivity would be 12.1 along b, and from 11.2 to 12.7 in the plane of a and c, with a mean of 12.0. That leaves out a polar vibration that came out imaginary or at zero, so a real crystal's value may be far higher for a field along that vibration's dipole.", "The lowest optical vibration's kinetic energy is 79% S and 16% La, and the highest one's 65% Al and 34% S.", "By site, the lowest vibration's kinetic energy is 62% S1, 16% La and 11% S2.", "The structure's symmetry forbids piezoelectricity."]}, "run_times": {"this_property": ["r²SCAN DFPT Γ-point phonons, permittivity and Born charges with their ground state (14 atoms, 48 k-points, further k-points of its own for the field's response): 80 s on 16 vCPUs (Intel Xeon)."]}}